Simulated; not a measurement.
{"formula": "SrZn2(AsO4)2", "space_group": "P2_1/c", "property": "point defect", "of": {"defect": "Zn on Sr's site"}, "method": {"name": "r²SCAN supercell at one k-point, searched from several starting structures in PBEsol, relaxed in VASP, given its energies by single points in our DFT code, corrected for its size, and set against HSE06's band edges", "program": "VASP 6.6.1 for the supercells' structures, with our DFT code for their energies, our DFT code for the band edges and the permittivity, and pydefect 0.10.1 for the correction", "known_error": "This sort of defect wasn't checked systematically, but donors' levels deeper than 0.1 eV were 0.4 eV from measured ones on average, and anion vacancies' 0.6 eV, and localised holes were up to 0.8 eV too deep; formation energies were 0.5 eV off for Schottky and Frenkel pairs, nearly all in halides, and a like calculation of neutral oxygen vacancies was 0.8 eV off. All those tests but the oxygen vacancies' had VASP's energies for the supercells, and not our DFT code's. The cells weren't relaxed again in our DFT code, which would usually change the energies only slightly. A capture's relaxation and emission peak are more sensitive to that."}, "notes": ["Charges from +2 to −2 were calculated, in a supercell of 104 atoms whose images lie 12.4 Å apart. There, at one mean-value k-point, away from Γ, VASP relaxed 20 defect structures with PBEsol, and then, with r²SCAN, the best at each charge that the defect held. A relaxation stops, often at its first step in the second functional, once it is predicted to gain under 4 meV more in the first or 8 meV in the second, and that gain is counted. One that runs out of steps may have up to 50 meV left. The size correction (after Kumagai and Oba) uses a static permittivity of 7.1 to 7.6 by axis.", "O₂ is taken as no richer than at 1000 K and 1 bar, and all else is at 0 K.", "The remaining notes are on the crystal's structure and ground state.", "The gap in r²SCAN is typically 20 to 30% too narrow, by our tests."], "caution": "Some of these results are doubtful; see the notes after them.", "structure": {"cell": {"a": 8.597, "b": 9.753, "c": 9.278, "beta": 92.06}, "sites": [["Sr", "4e", 0.2487, 0.0834, 0.1149], ["Zn", "4e", 0.0769, 0.6851, 0.0485], ["Zn", "4e", 0.4276, 0.0735, 0.7217], ["As", "4e", 0.0595, 0.0827, 0.7512], ["As", "4e", 0.4503, 0.7033, 0.062], ["O", "4e", 0.0195, 0.0647, 0.312], ["O", "4e", 0.0607, 0.6255, 0.6151], ["O", "4e", 0.0693, 0.2002, 0.6189], ["O", "4e", 0.2382, 0.0664, 0.8324], ["O", "4e", 0.2832, 0.6322, 0.0002], ["O", "4e", 0.4164, 0.2056, 0.5677], ["O", "4e", 0.4283, 0.6331, 0.6186], ["O", "4e", 0.4746, 0.1037, 0.3025]], "relaxed_in": "r²SCAN", "starting_structure": "a measured one from the Crystallography Open Database"}, "values": {"host_band_gap_eV": 5.08, "stable_charges": [1, 0], "transition_levels": [{"charges": "+1/0", "above_valence_band_eV": 1.29, "below_conduction_band_eV": 3.78, "kind": "hole localised at the defect"}], "formation_energy_with_fermi_level_at_valence_band_top_eV": {"+2": null, "+1": 0.12, "0": 1.41, "-1": 6.87}, "formation_energy_with_fermi_level_in_mid_gap_eV": 1.41, "growth_for_these_energies": {"favours_the_defect": "most", "chemical_potentials_from_elements_at_0_K_eV": {"Zn": -2.17, "Sr": -6.76}, "in_equilibrium_with": ["solid Zn₃(AsO₄)₂ from the Materials Project"]}, "opposite_growth": {"chemical_potentials_from_elements_at_0_K_eV": {"Zn": -2.17, "Sr": -6.31}, "in_equilibrium_with": ["solid Sr₃(AsO₄)₂ from the Materials Project"], "adds_to_formation_energy_eV": 0.45}, "unpaired_electrons": {"+1": 1, "0": 0}, "capture_of_a_carrier": {"charge_before": 1, "captures": "electron", "zero_phonon_line_eV": 3.78, "relaxation_energy_eV": 1.24, "mean_phonon_energy_meV": 60, "huang_rhys_factor": 20.5, "classical_barrier_to_nonradiative_capture_eV": 1.32, "emission_peak_if_radiative_eV": 2.55, "emission_width_at_300_K_eV": 0.71}}, "ground_state": {"method": "r²SCAN", "program": "our DFT code", "energy_above_hull_meV_per_atom": 0, "magnetic_order": "none"}, "notes_on_the_results": {"notes": ["Aligned by the mean electrostatic potential, HSE06's valence-band top lies 0.89 eV below r²SCAN's, and its conduction-band bottom 0.43 eV above r²SCAN's, whose gap is 3.75 eV with the supercell's settings. Unless it is said below, a deep level stays put while those edges move, so its depth changes by that edge's shift.", "The formation energies and levels are from single points in our DFT code with r²SCAN, at the same k-point, on the structures that VASP relaxed: the perfect cell's and the defect's at charges of +2, +1, 0, −1 and −2, and also as the trapped hole distorts it. The elements' energies are our DFT code's too, as the chemical potentials are. The structures, the spins, the orbitals that decide which states count and the relaxation that follows a capture are VASP's. So are r²SCAN's own gap and band edges above, and the energy by which the perfect crystal traps a carrier, which therefore compares only roughly with the energies here.", "At the level (+1/0) the hole is localised on a single O (one with 1 As and 1 Zn neighbours). Its energy is taken from the orbital that it empties, in the distorted cell with that orbital filled, since r²SCAN would spread it out, and moves with the valence-band top from r²SCAN to HSE06. No negative state was found to be stable in the gap (though the crossing (0/−1) lies only 0.38 eV inside the conduction band).", "At a charge of 0, it has 5 O at 1.98 to 2.24 Å, where Sr had 7 O at 2.56 to 2.74 Å (of which 3 O are now 3.88 to 4.28 Å away), and lies 1.9 Å off the site. At a charge of +1 the defect has the localised hole. 74% of its orbital is on one O, with 14% on another O nearby. The first O's bond to As, of 1.68 Å, lengthens by 0.09 Å, and its bond to Zn, of 1.88 Å, lengthens by 0.10 Å. The O moves 0.20 Å relative to those neighbours.", "At a charge of +2 it or the atoms near it can rearrange, but the best such structure that was found didn't come out stable: it has 5 O at 1.99 to 2.59 Å, where Sr had 7 O at 2.56 to 2.74 Å (of which 3 O are now 3.25 to 3.62 Å away), and lies 1.2 Å off the site, and 2 O atoms have moved 1.0 Å off their sites, and two O have formed a bond of 1.49 Å.", "At a charge of +1 the defect can capture an electron from the conduction-band bottom, which frees 3.78 eV. The atoms then move, by 3.6 amu^½ Å in mass-weighted distance, and give 1.24 eV to phonons, so the emission peaks at 2.55 eV. Of that relaxation, 0.34 eV is the correction for the cell's size, mostly for the ions' polarisation beyond it. The motion and its forces are only those within the cell. By the forces that set off that motion, the phonons' mean energy is 60 meV, and so the Huang–Rhys factor is 20. That makes the band 0.64 eV wide at half its height in the cold, and 0.71 eV at 300 K. The two states' parabolas cross 1.3 eV up, which is the classical barrier to capture without light. Any error in HSE06's gap passes into these energies. Stiff modes rule the phonons' mean energy, so the Huang–Rhys factor is a lower bound. The electron is taken from its band's edge, though by this method it first traps itself in this crystal, by 0.45 eV, which would lower the zero-phonon line by as much. In our tests in GaN, this method's emission peaks were 0.15 to 0.9 eV too low.", "By this method a hole also traps itself in the perfect crystal, by 0.87 eV, so no more than the rest of its depth binds it to the defect.", "With the Fermi level at the valence-band top, the formation energy is 12.56 eV at a charge of −2. By these runs that charge is never stable, and in a larger cell the defect may not keep it.", "At a charge of −1, where it isn't stable, the last carriers may be the band's own, which only so small a cell holds near the defect. An electron that might trap itself beside it wasn't sought. Only the nearest neighbours are listed, so longer bonds may be left out. HSE06 often makes so wide a gap too narrow, by a few tenths of an eV or, in the widest, by over 2 eV, so levels may lie further from one edge or both than is given, and one just inside the true gap may be missed. The edges' error also passes into the formation energies of charged states, and of those with a shallow or localised carrier.", "With two or more holes, this defect may have a lower structure than the search found, since the atoms around it can then bond or move in more ways than were tried. So the values that this is likeliest to change aren't given, and the others are for the structures that were found."]}, "run_times": {"this_property": ["Our DFT code, r²SCAN single point (52 atoms, 16 k-points): 14 s on 16 vCPUs (AMD EPYC).", "Our DFT code, r²SCAN single point, 7 runs (104 atoms, 1 k-point): from 40 s to 4.0 min (spin-polarised, charged cell) on 4 vCPUs (Intel Xeon), summing to 15 min.", "Our DFT code, HSE06 single point (52 atoms, 8 k-points): 3.6 min on 32 vCPUs (AMD EPYC).", "Our DFT code, r²SCAN single point with band energies (52 atoms, 36 k-points, bands at 4 k-points): 24 s on 16 vCPUs (AMD EPYC).", "Our DFT code, r²SCAN single point with band energies (52 atoms, 36 k-points, bands at 12 k-points): 66 s on 4 vCPUs (Intel Xeon).", "Our DFT code, r²SCAN DFPT Γ-point phonons, permittivity and Born charges with their ground state (52 atoms, 16 k-points, further k-points of its own for the field's response): 5.8 min on 16 vCPUs (AMD EPYC).", "pydefect, finite-size charge corrections, 34 runs: 2 to 5 s each on 4 vCPUs, summing to 84 s.", "Its runs, timed or not, include those on the perfect crystal, and any on an element, but not those behind its hull of competing phases."]}}